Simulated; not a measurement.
{"formula": "CaZnSi3O8", "space_group": "P-1", "property": "vacancy", "of": {"defect": "Si vacancy", "site": ["Si", "2i", 0.3687, 0.7246, 0.2213], "charge": 0}, "method": {"name": "r²SCAN supercell, relaxed in a fixed cell", "program": "dft", "known_error": "In 25 pure metals the vacancy's energy was 0.3 eV from the measured one on average and up to 1.1 eV off, and five vacancies other than O's in compounds with a gap were 0.2 to 1.1 eV too low; no alloy or metallic compound was checked, and of magnetic compounds only two oxides, whose O vacancies were 0.3 and 0.9 eV too high."}, "notes": ["It is in a supercell of 104 atoms that repeats every 11.2 Å.", "In the compound the chemical potential of Si is at most its element's, and wherever it is lower, the vacancy costs less by as much.", "Only the neutral defect was calculated, though in a crystal with a gap a charged one may cost less.", "An element's sites are numbered in the order in which the structure lists them.", "The remaining notes are on the crystal's structure and ground state.", "The gap in r²SCAN is typically 20 to 30% too narrow, by our tests."], "caution": "Some of these results are doubtful; see the notes after them.", "structure": {"cell": {"a": 7.214, "b": 8.117, "c": 7.963, "alpha": 53.88, "beta": 73.66, "gamma": 63.74}, "sites": [["Ca", "2i", 0.1484, 0.2241, 0.0454], ["Zn", "2i", 0.2057, 0.6754, 0.6367], ["Si", "2i", 0.2483, 0.3336, 0.3399], ["Si", "2i", 0.3084, 0.9181, 0.7771], ["Si", "2i", 0.3687, 0.7246, 0.2213], ["O", "2i", 0.0492, 0.4038, 0.2271], ["O", "2i", 0.175, 0.791, 0.8045], ["O", "2i", 0.2315, 0.1714, 0.589], ["O", "2i", 0.2656, 0.8446, 0.3468], ["O", "2i", 0.2738, 0.5418, 0.2985], ["O", "2i", 0.2826, 0.9293, 0.9825], ["O", "2i", 0.3845, 0.3696, 0.7913], ["O", "2i", 0.4448, 0.2026, 0.2489]], "relaxed_in": "r²SCAN", "starting_structure": "a measured one from the Crystallography Open Database"}, "values": {"formation_energy_with_its_atom_put_in_its_element_eV": 12.52, "the_same_with_no_atom_moved_eV": 15.94, "element_as": "Si (space group Fd-3m)", "change_of_net_moment_muB": 2.0}, "ground_state": {"method": "r²SCAN", "program": "dft", "energy_above_hull_meV_per_atom": 4, "magnetic_order": "none"}, "notes_on_the_results": {"notes": ["Those differ slightly, which adds to the error of any difference between the runs, and can by itself fail a check.", "Of the sites that DFT relaxed, the cheapest is Si3.", "Relaxing moves the nearest atoms: 4 O by between 0.45 Å inwards and 0.26 Å outwards. That counts only the distance from the site, and the whole move is up to 1.59 Å. The distances that shorten by 0.4 Å or more, to under 3.6 Å, are 1 O–O from 2.72 to 1.23 Å, 1 O–Zn from 3.41 to 1.92 Å, 1 Si–Zn from 3.96 to 2.98 Å, 1 Ca–O from 4.12 to 3.12 Å, 1 Ca–O from 3.72 to 3.30 Å, 1 O–Zn from 3.92 to 2.95 Å and 9 more, which may include new bonds. One further Zn atom moves by 0.8 Å.", "The crystal's gap in r²SCAN is 4.83 eV, and the vacancy leaves 1.0 electrons in it, about 0.3 eV above the valence band, and 1.0 empty states in it, about 1.3 eV above the valence band, and 1.0 empty states in it, about 1.8 eV above the valence band. Further filled levels lie up to about 0.3 eV above the valence band.", "Many real oxides, nitrides and halides trap a hole on one or two anions beside a cation's vacancy, and a functional without exact exchange tends to spread it. So such a vacancy's empty levels may lie much deeper in the gap, and nothing here shows that it is a shallow acceptor.", "A learned potential (PET-OMat) gave DFT its first guess. It also pushed the atoms around this vacancy to look for other minima, and the lowest that it reached in that way led DFT to a higher form. Ten further starting structures for DFT, on one of the sites, had a new bond or two between the vacancy's anions, or one anion moved into the empty site. Those gave no clearly lower form. Also relaxed: Si3 from the undistorted crystal, 0.56 eV higher (its largest move is O's 1.62 Å, its shortest new contact is O–O at 1.38 Å and its highest filled level lies about 1.3 eV above the valence band); Si3 from a pushed guess, 0.65 eV higher (its largest move is O's 1.51 Å, its shortest new contact is O–O at 1.28 Å and its highest filled level lies about 0.8 eV above the valence band); Si3 from a starting structure with an anion in the empty site, 0.76 eV higher (its largest move is O's 1.98 Å, its shortest new contact is O–O at 1.38 Å and its highest filled level lies about 1.0 eV above the valence band); Si3 from a starting structure with bonded anions, 1.61 eV higher; Si3 from a starting structure with bonded anions, 1.68 eV higher; Si3 from a starting structure with bonded anions, 2.10 eV higher; Si3 from a starting structure with bonded anions, 2.28 eV higher; Si3 from a starting structure with bonded anions, 2.54 eV higher; Si3 from a starting structure with an anion in the empty site, 2.65 eV higher. Further sites were relaxed only with that potential, which puts Si2 and Si1 higher, though it can misrank them.", "The remaining notes are on the crystal's structure and ground state.", "The crystal's relaxation began in space group P-1 with 52 atoms in the primitive cell, and ended within 0.03 Å of a smaller cell in that group."]}, "run_times": {"this_property": ["The learned potential PET-OMat, relaxations of a supercell with a vacancy (103 atoms, 3 defect positions): 5.0 min on 16 vCPUs (AMD EPYC).", "r²SCAN relaxation in a fixed cell, 15 runs (4 k-points): from 27 s (104 atoms, 6 steps) to 2.0 min (103 atoms, spin-polarised, 14 steps) on 16 vCPUs (AMD EPYC), summing to 17 min.", "r²SCAN single point, 27 runs: from 10 s (26 atoms, 48 k-points) to 67 s (103 atoms, 12 k-points, spin-polarised) on 16 vCPUs (AMD EPYC), summing to 15 min.", "r²SCAN single point (26 atoms, 16 k-points): 11 s on 4 vCPUs (AMD EPYC).", "r²SCAN single point (103 atoms, 4 k-points, spin-polarised): 2.3 min on 16 vCPUs (AMD EPYC).", "Together these used 10 vCPU-hours.", "Its runs, timed or not, include those on the perfect crystal, but not any shared ones behind its element's energy."]}}